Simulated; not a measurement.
{"material": "amorphous Al₀.₉Nd₀.₁O₁.₀₉N₀.₂₇ on SiGe", "family": "amorphous insulators on silicon, germanium and other cubic channels", "design": {"channel": "SiGe", "host": "Al", "guest": "Nd", "share": 0.1, "nitrogen": 0.2}, "what": "one periodic stack of amorphous Al₀.₉Nd₀.₁O₁.₀₉N₀.₂₇ and SiGe(001), with two interfaces", "formula": "Al55Nd6Ge44N19O79Si44", "method": "A stack is periodic, with two abrupt interfaces on SiGe(001), and has no native oxide, interlayer, hydrogen or fixed charge. The insulator has just enough extra anions to take the electrons of the faces' cut bonds. The channel is an unstrained, ordered cell of eight atoms, and not a random alloy. The insulator was melted and quenched between the faces by the learned potential PET-MAD, with every mass set to 25 u, under restraints that keep the channel whole, its back bonds free of anions, the anions apart and the film unpolarised. Then r²SCAN relaxed it for up to about eight steps at one k-point, with the channel's inner planes held, and lined up the two sides by the potentials at their atoms. The insulator's edges are medians over 6 cells of the glass alone, which PET-MAD quenched and r²SCAN relaxed. They are from PBE0 with 1/ε∞ of exact exchange, in one snapshot of PET-MAD's zero-point and 300 K vibrations. The channel's edges are HSE06's at r²SCAN's lattice, with the valence edge raised as spin–orbit coupling raises r²SCAN's. The code is our DFT code, but for the channel's lattice and spin–orbit shift and the glass's ε∞, which are VASP's.", "check_against_measurements": {"summary": "This method failed its check, against internal photoemission from one group on 12 channels and photoemission from seven groups on silicon. Between channels, a change in the insulator's conduction edge over the channel's valence edge was 0.68 eV off (root mean square), where 0.5 was allowed and predicting no change gives 0.70. A change of insulator was 0.69 eV off for electrons, against 0.64, and 0.87 for holes, against 0.92. Without silica, both were about twice as far off as predicting no change. Against internal photoemission, the conduction edges of insulators other than silica lay 0.5 eV too low on silicon, on average, and 0.5 eV too high on germanium. Barriers for holes were 0.7 eV too high on average, and Al₂O₃'s and HfO₂'s on silicon 0.9 to 2.3 eV too high. Nine of the alloy channels weren't compared, SiGe among them. The channel's gap, which the barrier for electrons subtracts, is unchecked, as are the density, the permittivity and the bonds.", "properties": {}}, "known_limit": "Where our DFT code holds a lanthanide's 4f shell in the core, it uses pslibrary's PAW files with an added f projector. That projector was set by agreement with VASP, so a repeat in VASP isn't wholly independent.", "caveats": ["The potential feels no long-range field, and it sets where the ions near the interface end up, and so the interface's dipole. Melting eight pairs again in r²SCAN moved their mean barriers by up to 0.7 eV, and the standard errors leave that out.", "A stack has a gap if r²SCAN gives it over 0.3 eV at its one k-point. The others are averaged in, and the mean is unsound if they are the majority.", "The learned potential treated Nd as La. DFT has Nd with its 4f shell in the core, so the edges leave out any 4f levels.", "By our own rule, a cell is partly crystallised if its cations' strongest Bragg peak is over half a perfect crystal's. Glassy ones have 0.15 to 0.4 of it, and some lie between.", "The hybrid's gaps of these glasses can miss those of real films by about 2 eV either way. Silica's is 9.9 eV against a measured 8.9 (Afanas'ev and Stesmans, 2000)."], "this_stack": {"electron_barrier_ev": 1.831, "hole_barrier_ev": 3.034, "r2scan_gap_at_one_k_point_ev": 0.207}, "mean_of_all_stacks": {"electron_barrier_ev": 2.13, "hole_barrier_ev": 2.737, "percent_with_a_gap": 70.0}, "partly_crystallised": false, "strongest_bragg_peak_of_the_cations": 0.226, "mean_atom_of_the_channel_faces": {"bonds_to_insulator_anions": 1.875, "bonds_to_insulator_cations": 0.0, "bonds_along_the_face": 0.125, "share_with_under_four_bonds": 0.062}, "largest_force_left_ev_angstrom": 0.26, "quench_ps": 13.8, "structure_from_learned_potential": {"lattice_angstrom": [[11.106, 0.0, 0.0], [0.0, 11.106, 0.0], [0.0, 0.0, 31.94]], "sites_fractional": [["Si", 0.0383, 0.0439, 0.4361], ["Ge", 0.2417, 0.2641, 0.4277], ["Si", 0.9867, 0.4774, 0.4308], ["Ge", 0.3173, 0.8096, 0.4297], ["Si", 0.4775, 0.9737, 0.4424], ["Ge", 0.7635, 0.2758, 0.4371], ["Si", 0.553, 0.5139, 0.4457], ["Ge", 0.7545, 0.7385, 0.435], ["Si", 0.1187, 0.3819, 0.3834], ["Ge", 0.3914, 0.1283, 0.3953], ["Si", 0.1358, 0.8882, 0.3942], ["Ge", 0.3985, 0.6228, 0.3969], ["Si", 0.6271, 0.3838, 0.3914], ["Ge", 0.8832, 0.131, 0.3922], ["Si", 0.625, 0.8811, 0.3956], ["Ge", 0.8874, 0.6266, 0.3892], ["Si", 0.0002, 0.2496, 0.3452], ["Ge", 0.2548, 0.0104, 0.3486], ["Si", 0.013, 0.758, 0.3495], ["Ge", 0.2568, 0.5122, 0.349], ["Si", 0.5081, 0.2535, 0.3493], ["Ge", 0.7495, 0.0041, 0.3503], ["Si", 0.5108, 0.751, 0.3494], ["Ge", 0.7512, 0.5052, 0.3471], ["Si", 0.1223, 0.125, 0.3043], ["Ge", 0.3778, 0.375, 0.3043], ["Si", 0.1223, 0.625, 0.3043], ["Ge", 0.3778, 0.875, 0.3043], ["Si", 0.6223, 0.125, 0.3043], ["Ge", 0.8778, 0.375, 0.3043], ["Si", 0.6223, 0.625, 0.3043], ["Ge", 0.8778, 0.875, 0.3043], ["Si", 0.0027, 0.0, 0.2608], ["Ge", 0.2472, 0.25, 0.2608], ["Si", 0.0027, 0.5, 0.2608], ["Ge", 0.2472, 0.75, 0.2608], ["Si", 0.5027, 0.0, 0.2608], ["Ge", 0.7472, 0.25, 0.2608], ["Si", 0.5027, 0.5, 0.2608], ["Ge", 0.7472, 0.75, 0.2608], ["Si", 0.1223, 0.375, 0.2173], ["Ge", 0.3778, 0.125, 0.2173], ["Si", 0.1223, 0.875, 0.2173], ["Ge", 0.3778, 0.625, 0.2173], ["Si", 0.6223, 0.375, 0.2173], ["Ge", 0.8778, 0.125, 0.2173], ["Si", 0.6223, 0.875, 0.2173], ["Ge", 0.8778, 0.625, 0.2173], ["Si", 0.0027, 0.25, 0.1739], ["Ge", 0.2472, 0.0, 0.1739], ["Si", 0.0027, 0.75, 0.1739], ["Ge", 0.2472, 0.5, 0.1739], ["Si", 0.5027, 0.25, 0.1739], ["Ge", 0.7472, 0.0, 0.1739], ["Si", 0.5027, 0.75, 0.1739], ["Ge", 0.7472, 0.5, 0.1739], ["Si", 0.1223, 0.125, 0.1304], ["Ge", 0.3778, 0.375, 0.1304], ["Si", 0.1223, 0.625, 0.1304], ["Ge", 0.3778, 0.875, 0.1304], ["Si", 0.6223, 0.125, 0.1304], ["Ge", 0.8778, 0.375, 0.1304], ["Si", 0.6223, 0.625, 0.1304], ["Ge", 0.8778, 0.875, 0.1304], ["Si", 0.9965, 0.0069, 0.0891], ["Ge", 0.2523, 0.2513, 0.0841], ["Si", 0.9965, 0.5002, 0.0844], ["Ge", 0.2558, 0.7453, 0.0886], ["Si", 0.5079, 0.9987, 0.0843], ["Ge", 0.743, 0.2519, 0.0848], ["Si", 0.4981, 0.5, 0.0853], ["Ge", 0.7515, 0.7464, 0.0864], ["Si", 0.1254, 0.3837, 0.0409], ["Ge", 0.3936, 0.1309, 0.0381], ["Si", 0.1254, 0.8761, 0.0528], ["Ge", 0.3865, 0.6355, 0.0404], ["Si", 0.6146, 0.3782, 0.0399], ["Ge", 0.8981, 0.148, 0.043], ["Si", 0.6398, 0.8767, 0.0415], ["Ge", 0.8677, 0.6203, 0.038], ["Si", 0.0645, 0.2598, 0.9854], ["Ge", 0.2208, 0.0215, 0.0067], ["Si", 0.0153, 0.7519, 0.0091], ["Ge", 0.2186, 0.5457, 0.9993], ["Si", 0.5108, 0.2557, 0.9886], ["Ge", 0.7949, 0.9943, 0.9989], ["Si", 0.5242, 0.7517, 0.9979], ["Ge", 0.6974, 0.5294, 0.9912], ["Al", 0.2753, 0.5471, 0.8981], ["O", 0.2164, 0.5953, 0.6805], ["Al", 0.8584, 0.0738, 0.9011], ["N", 0.9265, 0.1658, 0.8125], ["O", 0.0131, 0.377, 0.8394], ["Al", 0.6747, 0.5513, 0.6021], ["O", 0.8897, 0.3795, 0.4481], ["O", 0.7246, 0.8568, 0.717], ["O", 0.4466, 0.8445, 0.97], ["Al", 0.8544, 0.2994, 0.8393], ["O", 0.4644, 0.6508, 0.7011], ["Al", 0.3461, 0.987, 0.6193], ["Al", 0.5875, 0.4489, 0.843], ["O", 0.806, 0.0935, 0.7005], ["Al", 0.3055, 0.1495, 0.7684], ["Al", 0.0776, 0.5834, 0.7107], ["O", 0.9999, 0.5165, 0.6686], ["Al", 0.7846, 0.5625, 0.8573], ["Al", 0.0129, 0.5377, 0.8586], ["O", 0.6728, 0.6237, 0.7585], ["Al", 0.1624, 0.7778, 0.8703], ["O", 0.1591, 0.1294, 0.8535], ["Al", 0.0894, 0.3289, 0.7391], ["O", 0.7785, 0.6639, 0.5818], ["Al", 0.05, 0.3679, 0.6444], ["O", 0.8536, 0.491, 0.7345], ["O", 0.0869, 0.119, 0.0002], ["O", 0.336, 0.6042, 0.6112], ["O", 0.2777, 0.7965, 0.7367], ["Al", 0.3654, 0.86, 0.7779], ["N", 0.3719, 0.1345, 0.6464], ["N", 0.6935, 0.5169, 0.6609], ["N", 0.5965, 0.4082, 0.7301], ["Al", 0.5593, 0.747, 0.8355], ["N", 0.1644, 0.6114, 0.8617], ["O", 0.0209, 0.7227, 0.7236], ["N", 0.8428, 0.9531, 0.8574], ["O", 0.4124, 0.2234, 0.7237], ["Nd", 0.0957, 0.921, 0.7135], ["O", 0.3452, 0.4516, 0.7384], ["O", 0.1067, 0.4836, 0.7522], ["O", 0.4134, 0.742, 0.8105], ["Al", 0.549, 0.6665, 0.9118], ["O", 0.054, 0.5301, 0.4722], ["O", 0.278, 0.8906, 0.8747], ["O", 0.0151, 0.0617, 0.9148], ["O", 0.5555, 0.4474, 0.4899], ["Al", 0.7576, 0.2838, 0.6162], ["Al", 0.5872, 0.386, 0.6721], ["O", 0.7445, 0.3993, 0.5757], ["N", 0.0764, 0.8791, 0.8307], ["N", 0.9407, 0.9618, 0.7601], ["Al", 0.1774, 0.6041, 0.625], ["O", 0.588, 0.0298, 0.6975], ["O", 0.232, 0.0859, 0.7234], ["O", 0.6368, 0.8607, 0.8052], ["N", 0.7202, 0.2467, 0.4899], ["O", 0.136, 0.1504, 0.4473], ["Al", 0.6268, 0.9428, 0.7503], ["O", 0.5446, 0.3183, 0.8729], ["O", 0.1908, 0.9748, 0.6103], ["Al", 0.1876, 0.3314, 0.5763], ["Al", 0.357, 0.53, 0.6916], ["N", 0.6245, 0.603, 0.8627], ["O", 0.7455, 0.9158, 0.6263], ["Al", 0.0745, 0.236, 0.822], ["O", 0.5589, 0.2303, 0.5502], ["Al", 0.4801, 0.9229, 0.5413], ["Al", 0.7264, 0.9711, 0.6785], ["O", 0.2058, 0.9889, 0.9475], ["Al", 0.6305, 0.1223, 0.514], ["Al", 0.8596, 0.1085, 0.7567], ["N", 0.3638, 0.8131, 0.5588], ["O", 0.718, 0.432, 0.9479], ["O", 0.9658, 0.0202, 0.4779], ["N", 0.9039, 0.6637, 0.8391], ["O", 0.2864, 0.7303, 0.4745], ["N", 0.8015, 0.236, 0.8917], ["Al", 0.2959, 0.3337, 0.9321], ["Al", 0.0986, 0.8637, 0.5822], ["O", 0.1612, 0.2534, 0.9434], ["O", 0.1135, 0.6668, 0.984], ["N", 0.9765, 0.977, 0.5781], ["O", 0.8329, 0.155, 0.6015], ["Al", 0.62, 0.3746, 0.5354], ["O", 0.756, 0.0501, 0.536], ["O", 0.7793, 0.0153, 0.9448], ["Al", 0.2728, 0.1954, 0.6863], ["O", 0.4373, 0.4379, 0.6565], ["Al", 0.509, 0.1528, 0.6797], ["Al", 0.9589, 0.9964, 0.8155], ["Al", 0.8459, 0.3661, 0.9273], ["O", 0.389, 0.8489, 0.6487], ["O", 0.4427, 0.0422, 0.5787], ["N", 0.5977, 0.2485, 0.6402], ["Al", 0.3956, 0.2746, 0.8573], ["O", 0.4007, 0.6289, 0.9033], ["Al", 0.7255, 0.4668, 0.7649], ["Al", 0.1794, 0.4552, 0.4986], ["O", 0.2297, 0.4833, 0.9464], ["O", 0.1106, 0.7923, 0.5329], ["N", 0.605, 0.6525, 0.9671], ["N", 0.5155, 0.0121, 0.4913], ["Al", 0.4598, 0.3554, 0.7603], ["O", 0.0262, 0.0786, 0.6663], ["O", 0.8912, 0.4897, 0.8939], ["O", 0.1557, 0.3101, 0.6868], ["Al", 0.6099, 0.5838, 0.7102], ["Nd", 0.452, 0.9709, 0.9161], ["Al", 0.9182, 0.1859, 0.6812], ["Al", 0.4105, 0.4649, 0.6011], ["Al", 0.1738, 0.1224, 0.9111], ["Al", 0.2041, 0.9805, 0.8372], ["O", 0.6065, 0.073, 0.8696], ["Al", 0.4054, 0.8007, 0.7016], ["O", 0.4802, 0.8852, 0.7416], ["O", 0.469, 0.4561, 0.8069], ["O", 0.0961, 0.73, 0.6123], ["N", 0.7461, 0.4209, 0.8209], ["O", 0.5718, 0.6935, 0.6164], ["O", 0.5449, 0.4837, 0.5743], ["O", 0.337, 0.1781, 0.9002], ["Al", 0.4651, 0.1992, 0.5962], ["O", 0.4006, 0.2367, 0.8029], ["N", 0.8852, 0.3256, 0.6532], ["Nd", 0.2893, 0.567, 0.795], ["O", 0.6381, 0.6311, 0.447], ["O", 0.1414, 0.4543, 0.6091], ["O", 0.8403, 0.7448, 0.4807], ["Al", 0.6366, 0.2079, 0.8988], ["O", 0.5539, 0.814, 0.8861], ["Nd", 0.9482, 0.6663, 0.5302], ["Nd", 0.9265, 0.1746, 0.5226], ["O", 0.9566, 0.866, 0.9807], ["O", 0.4087, 0.341, 0.9688], ["Al", 0.2568, 0.723, 0.5272], ["Al", 0.9362, 0.8122, 0.8627], ["O", 0.9459, 0.3089, 0.9633], ["Al", 0.8484, 0.4684, 0.6805], ["O", 0.7051, 0.0622, 0.7801], ["O", 0.9581, 0.2367, 0.7328], ["O", 0.174, 0.2526, 0.7792], ["O", 0.575, 0.181, 0.9501], ["Nd", 0.8553, 0.7452, 0.7635], ["Al", 0.051, 0.9264, 0.9415], ["Al", 0.0617, 0.0763, 0.6135], ["O", 0.3057, 0.3953, 0.8784], ["O", 0.2766, 0.3761, 0.4645], ["O", 0.0985, 0.2315, 0.6062], ["O", 0.3477, 0.3246, 0.5843], ["Al", 0.8151, 0.0063, 0.5846], ["O", 0.0407, 0.8043, 0.9068], ["O", 0.3084, 0.0012, 0.7961], ["Al", 0.6835, 0.7884, 0.595], ["Al", 0.4229, 0.7393, 0.6048], ["Al", 0.6948, 0.9919, 0.8326], ["O", 0.1157, 0.3361, 0.5285], ["O", 0.6181, 0.8657, 0.5559], ["O", 0.2227, 0.5669, 0.5336]]}, "structure_after_r2scan": {"lattice_angstrom": [[11.106, 0.0, 0.0], [0.0, 11.106, 0.0], [0.0, 0.0, 31.94]], "sites_fractional": [["Si", 0.0334, 0.0393, 0.4374], ["Ge", 0.2362, 0.2566, 0.4291], ["Si", 0.9774, 0.4713, 0.4324], ["Ge", 0.3174, 0.8093, 0.4323], ["Si", 0.4755, 0.9685, 0.4417], ["Ge", 0.7562, 0.2688, 0.4389], ["Si", 0.548, 0.5054, 0.4472], ["Ge", 0.7473, 0.7316, 0.4375], ["Si", 0.1147, 0.3773, 0.3858], ["Ge", 0.3882, 0.1255, 0.3963], ["Si", 0.1318, 0.8819, 0.395], ["Ge", 0.3893, 0.6181, 0.3969], ["Si", 0.6239, 0.3783, 0.3909], ["Ge", 0.8781, 0.1279, 0.3918], ["Si", 0.6235, 0.8762, 0.3967], ["Ge", 0.8834, 0.6247, 0.391], ["Si", 0.9978, 0.2479, 0.3461], ["Ge", 0.2514, 0.0069, 0.3496], ["Si", 0.009, 0.7546, 0.35], ["Ge", 0.2517, 0.5062, 0.3493], ["Si", 0.5033, 0.2498, 0.3493], ["Ge", 0.7462, 0.9988, 0.3503], ["Si", 0.5078, 0.7465, 0.3506], ["Ge", 0.7497, 0.5029, 0.348], ["Si", 0.1223, 0.125, 0.3043], ["Ge", 0.3778, 0.375, 0.3043], ["Si", 0.1223, 0.625, 0.3043], ["Ge", 0.3778, 0.875, 0.3043], ["Si", 0.6223, 0.125, 0.3043], ["Ge", 0.8778, 0.375, 0.3043], ["Si", 0.6223, 0.625, 0.3043], ["Ge", 0.8778, 0.875, 0.3043], ["Si", 0.0027, 0.0, 0.2608], ["Ge", 0.2472, 0.25, 0.2608], ["Si", 0.0027, 0.5, 0.2608], ["Ge", 0.2472, 0.75, 0.2608], ["Si", 0.5027, 0.0, 0.2608], ["Ge", 0.7472, 0.25, 0.2608], ["Si", 0.5027, 0.5, 0.2608], ["Ge", 0.7472, 0.75, 0.2608], ["Si", 0.1223, 0.375, 0.2173], ["Ge", 0.3778, 0.125, 0.2173], ["Si", 0.1223, 0.875, 0.2173], ["Ge", 0.3778, 0.625, 0.2173], ["Si", 0.6223, 0.375, 0.2173], ["Ge", 0.8778, 0.125, 0.2173], ["Si", 0.6223, 0.875, 0.2173], ["Ge", 0.8778, 0.625, 0.2173], ["Si", 0.0027, 0.25, 0.1739], ["Ge", 0.2472, 0.0, 0.1739], ["Si", 0.0027, 0.75, 0.1739], ["Ge", 0.2472, 0.5, 0.1739], ["Si", 0.5027, 0.25, 0.1739], ["Ge", 0.7472, 0.0, 0.1739], ["Si", 0.5027, 0.75, 0.1739], ["Ge", 0.7472, 0.5, 0.1739], ["Si", 0.1223, 0.125, 0.1304], ["Ge", 0.3778, 0.375, 0.1304], ["Si", 0.1223, 0.625, 0.1304], ["Ge", 0.3778, 0.875, 0.1304], ["Si", 0.6223, 0.125, 0.1304], ["Ge", 0.8778, 0.375, 0.1304], ["Si", 0.6223, 0.625, 0.1304], ["Ge", 0.8778, 0.875, 0.1304], ["Si", 0.9945, 0.0085, 0.0891], ["Ge", 0.2505, 0.2502, 0.084], ["Si", 0.9943, 0.4989, 0.0844], ["Ge", 0.2547, 0.7445, 0.0891], ["Si", 0.5068, 0.9974, 0.0848], ["Ge", 0.7391, 0.2527, 0.085], ["Si", 0.4948, 0.5, 0.0851], ["Ge", 0.7512, 0.7448, 0.0869], ["Si", 0.1184, 0.3769, 0.0408], ["Ge", 0.3856, 0.1213, 0.0381], ["Si", 0.1187, 0.8702, 0.0543], ["Ge", 0.3803, 0.6328, 0.0397], ["Si", 0.6059, 0.3725, 0.0398], ["Ge", 0.8928, 0.1497, 0.0429], ["Si", 0.6352, 0.8715, 0.0422], ["Ge", 0.8601, 0.6136, 0.038], ["Si", 0.0461, 0.2469, 0.9883], ["Ge", 0.2131, 0.009, 0.0068], ["Si", 0.0087, 0.7453, 0.0114], ["Ge", 0.2105, 0.5382, 0.9999], ["Si", 0.497, 0.2472, 0.9893], ["Ge", 0.7876, 0.9913, 0.0014], ["Si", 0.5178, 0.7499, 0.9983], ["Ge", 0.6862, 0.5227, 0.9916], ["Al", 0.2577, 0.5314, 0.8974], ["O", 0.1895, 0.5761, 0.6795], ["Al", 0.8426, 0.0586, 0.9023], ["N", 0.9056, 0.1469, 0.8123], ["O", 0.9934, 0.3588, 0.8383], ["Al", 0.655, 0.5242, 0.6032], ["O", 0.8772, 0.3762, 0.4497], ["O", 0.6982, 0.8319, 0.7178], ["O", 0.4407, 0.8452, 0.9712], ["Al", 0.8334, 0.2815, 0.8388], ["O", 0.438, 0.6285, 0.7023], ["Al", 0.3283, 0.9514, 0.6131], ["Al", 0.5633, 0.4322, 0.8422], ["O", 0.7862, 0.0578, 0.7025], ["Al", 0.2834, 0.13, 0.7665], ["Al", 0.0506, 0.5617, 0.7096], ["O", 0.9733, 0.4959, 0.6676], ["Al", 0.7638, 0.545, 0.856], ["Al", 0.994, 0.5202, 0.8559], ["O", 0.6486, 0.602, 0.759], ["Al", 0.1449, 0.7611, 0.8693], ["O", 0.1391, 0.116, 0.8543], ["Al", 0.0611, 0.3035, 0.7366], ["O", 0.761, 0.6313, 0.5808], ["Al", 0.0218, 0.3468, 0.6438], ["O", 0.8292, 0.4714, 0.7343], ["O", 0.0835, 0.1075, 0.0025], ["O", 0.3133, 0.5822, 0.6115], ["O", 0.2527, 0.7697, 0.7405], ["Al", 0.3422, 0.8421, 0.7796], ["N", 0.3438, 0.1035, 0.6444], ["N", 0.6676, 0.4927, 0.6619], ["N", 0.5704, 0.387, 0.7311], ["Al", 0.5377, 0.7274, 0.8359], ["N", 0.1473, 0.594, 0.8597], ["O", 0.9943, 0.7016, 0.7227], ["N", 0.8235, 0.9361, 0.8593], ["O", 0.3852, 0.199, 0.7231], ["Nd", 0.0658, 0.9004, 0.7165], ["O", 0.3186, 0.4323, 0.7383], ["O", 0.0805, 0.4594, 0.7503], ["O", 0.3902, 0.7234, 0.812], ["Al", 0.5304, 0.6516, 0.9126], ["O", 0.0417, 0.5226, 0.4751], ["O", 0.2595, 0.8756, 0.875], ["O", 0.0, 0.0465, 0.9163], ["O", 0.5503, 0.4361, 0.4907], ["Al", 0.7298, 0.2519, 0.619], ["Al", 0.5598, 0.3624, 0.6731], ["O", 0.722, 0.3639, 0.5775], ["N", 0.0578, 0.8652, 0.8319], ["N", 0.9154, 0.9363, 0.7625], ["Al", 0.1529, 0.5829, 0.6235], ["O", 0.5646, 0.0067, 0.6966], ["O", 0.2084, 0.0561, 0.7237], ["O", 0.6163, 0.8405, 0.8061], ["N", 0.7118, 0.2296, 0.4906], ["O", 0.1338, 0.141, 0.4489], ["Al", 0.6034, 0.9236, 0.7501], ["O", 0.5242, 0.2998, 0.8721], ["O", 0.1698, 0.952, 0.6067], ["Al", 0.1635, 0.3093, 0.5762], ["Al", 0.3296, 0.5086, 0.6911], ["N", 0.6033, 0.5849, 0.8633], ["O", 0.7266, 0.8769, 0.6274], ["Al", 0.054, 0.2178, 0.8211], ["O", 0.5309, 0.2167, 0.5486], ["Al", 0.4723, 0.9012, 0.541], ["Al", 0.7019, 0.9439, 0.6777], ["O", 0.1939, 0.9742, 0.9479], ["Al", 0.6127, 0.1112, 0.5156], ["Al", 0.8384, 0.0868, 0.7563], ["N", 0.3491, 0.8064, 0.5664], ["O", 0.7069, 0.4235, 0.9489], ["O", 0.9581, 0.0149, 0.4789], ["N", 0.8832, 0.6479, 0.8375], ["O", 0.3182, 0.7592, 0.4833], ["N", 0.7832, 0.2199, 0.892], ["Al", 0.2775, 0.3224, 0.9341], ["Al", 0.0754, 0.8452, 0.5796], ["O", 0.1461, 0.2395, 0.9455], ["O", 0.1082, 0.6622, 0.9863], ["N", 0.9519, 0.9587, 0.5778], ["O", 0.8004, 0.1075, 0.6228], ["Al", 0.6007, 0.3563, 0.5367], ["O", 0.7339, 0.0591, 0.5467], ["O", 0.7679, 0.0043, 0.9476], ["Al", 0.2396, 0.1606, 0.6836], ["O", 0.4123, 0.4172, 0.6568], ["Al", 0.4781, 0.1253, 0.6785], ["Al", 0.9366, 0.9786, 0.8167], ["Al", 0.8302, 0.352, 0.9269], ["O", 0.3656, 0.8236, 0.6513], ["O", 0.4373, 0.0212, 0.5786], ["N", 0.5678, 0.2259, 0.6408], ["Al", 0.3735, 0.2574, 0.8573], ["O", 0.3807, 0.615, 0.9067], ["Al", 0.7013, 0.4448, 0.7646], ["Al", 0.1685, 0.444, 0.4999], ["O", 0.2125, 0.4731, 0.9472], ["O", 0.0993, 0.7792, 0.5303], ["N", 0.5932, 0.6456, 0.9676], ["N", 0.508, 0.996, 0.4922], ["Al", 0.4318, 0.3367, 0.7605], ["O", 0.0128, 0.0529, 0.6667], ["O", 0.8727, 0.4733, 0.892], ["O", 0.1293, 0.2833, 0.6847], ["Al", 0.5843, 0.5617, 0.7106], ["Nd", 0.4288, 0.9538, 0.9136], ["Al", 0.8861, 0.1517, 0.6759], ["Al", 0.3885, 0.4426, 0.6013], ["Al", 0.1572, 0.1105, 0.9123], ["Al", 0.1844, 0.9676, 0.8381], ["O", 0.586, 0.0538, 0.8709], ["Al", 0.3794, 0.7788, 0.7038], ["O", 0.4552, 0.866, 0.743], ["O", 0.44, 0.4406, 0.8077], ["O", 0.0681, 0.7039, 0.6066], ["N", 0.7231, 0.4028, 0.8208], ["O", 0.5538, 0.6695, 0.6163], ["O", 0.5248, 0.4611, 0.5754], ["O", 0.3203, 0.159, 0.9006], ["Al", 0.4417, 0.1767, 0.5959], ["O", 0.3741, 0.2202, 0.8027], ["N", 0.8596, 0.3042, 0.6532], ["Nd", 0.2666, 0.5569, 0.7919], ["O", 0.63, 0.6236, 0.4485], ["O", 0.1164, 0.432, 0.6088], ["O", 0.8283, 0.7355, 0.4843], ["Al", 0.6173, 0.1913, 0.8986], ["O", 0.5326, 0.7973, 0.8861], ["Nd", 0.9385, 0.648, 0.5309], ["Nd", 0.9092, 0.1538, 0.5251], ["O", 0.9505, 0.8575, 0.9825], ["O", 0.3925, 0.3306, 0.97], ["Al", 0.2494, 0.7173, 0.5294], ["Al", 0.9181, 0.7948, 0.8625], ["O", 0.9329, 0.2981, 0.9626], ["Al", 0.8227, 0.4456, 0.6804], ["O", 0.6826, 0.0413, 0.7807], ["O", 0.9307, 0.2089, 0.7298], ["O", 0.1478, 0.228, 0.7768], ["O", 0.561, 0.172, 0.9511], ["Nd", 0.8283, 0.7223, 0.7623], ["Al", 0.0403, 0.9093, 0.9409], ["Al", 0.0439, 0.0515, 0.6134], ["O", 0.2876, 0.3778, 0.8805], ["O", 0.2691, 0.3662, 0.4672], ["O", 0.0661, 0.2079, 0.6028], ["O", 0.3226, 0.3036, 0.5848], ["Al", 0.7927, 0.9805, 0.5894], ["O", 0.0241, 0.7855, 0.9068], ["O", 0.289, 0.985, 0.7971], ["Al", 0.6673, 0.7577, 0.5932], ["Al", 0.4041, 0.7153, 0.609], ["Al", 0.6745, 0.9718, 0.8334], ["O", 0.0965, 0.3258, 0.528], ["O", 0.6129, 0.8426, 0.5537], ["O", 0.2198, 0.5598, 0.5318]]}, "definitions": "The barrier for holes is the channel's valence edge less the insulator's, and that for electrons is the insulator's conduction edge less the channel's. By our own rule, the glass's valence edge passes over one filled level for every 20 anions, which in oxides usually puts it 0.2 to 0.7 eV under the highest, and with nitrogen can put it further. Its conduction edge passes over up to as many empty levels that are spread over fewer than ten atoms.", "run_times": ["r²SCAN and HSE06 on the channel's crystal in our DFT code (8 atoms): 40 s on 16 vCPUs (AMD EPYC).", "melt, quench and vibrations of the glass with PET-MAD, 6 runs (123 atoms): 3,201 to 4,872 s each on 4 vCPUs (AMD EPYC).", "r²SCAN relaxation of the glass in our DFT code, 6 runs (123 atoms): 141 to 257 s each on 16 vCPUs (AMD EPYC, Intel Xeon).", "levels of the glass in our DFT code, once with HSE06 and twice with dielectric-dependent PBE0, 6 runs (123 atoms): 137 to 252 s each on 16 vCPUs (AMD EPYC, Intel Xeon).", "melt and quench of the insulator on the channel with PET-MAD, 10 runs (247 atoms): 1,049 to 2,420 s each on 16 vCPUs (AMD EPYC).", "r²SCAN relaxation of the stack in our DFT code, 10 runs (247 atoms): 175 to 553 s each on 16 vCPUs (AMD EPYC, Intel Xeon)."]}